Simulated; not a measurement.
{"formula": "C10H13ClN6O3", "space_group": "P-1", "property": "refractive index and optical absorption", "method": {"name": "r²SCAN+rVV10 by independent particles, moved to HSE06's gap, without excitons, local fields, phonons or spin–orbit coupling", "program": "dft", "known_error": "In our tests on three crystals of molecules or rare-gas atoms the refractive index was 6 to 9% too high, partly because their relaxed cells are denser than the measured ones."}, "notes": ["Local fields, which are strong in a molecule or a molecular ion, would lower the index most along its bonds, and can halve the birefringence, though they hardly changed a carbonate's.", "The onsets rest on HSE06's gap, which is too narrow in such crystals, and leave out excitons, which lower a real edge and so take back much of that error, or reverse it. In our two tests, that gap lay 0.3 and 0.4 eV above the measured edge of absorption.", "The remaining notes are on the crystal's structure and ground state.", "In a crystal of molecules, the gap in r²SCAN+rVV10 was typically 35 to 45% narrower than by G₀W₀ in our tests."], "caution": "Some of these results are doubtful; see the notes after them.", "structure": {"cell": {"a": 7.016, "b": 7.917, "c": 12.789, "alpha": 72.18, "beta": 77.14, "gamma": 64.42}, "sites": [["C", "2i", 0.0993, 0.1701, 0.3316], ["C", "2i", 0.1296, 0.7143, 0.6361], ["C", "2i", 0.1891, 0.2391, 0.2134], ["C", "2i", 0.2297, 0.8055, 0.9954], ["C", "2i", 0.2326, 0.5371, 0.1032], ["C", "2i", 0.2458, 0.5222, 0.9951], ["C", "2i", 0.2619, 0.3743, 0.9524], ["C", "2i", 0.3237, 0.8905, 0.2749], ["C", "2i", 0.3733, 0.1132, 0.683], ["C", "2i", 0.3816, 0.0553, 0.1952], ["H", "2i", 0.0764, 0.2684, 0.1566], ["H", "2i", 0.1108, 0.0837, 0.6628], ["H", "2i", 0.146, 0.5664, 0.6452], ["H", "2i", 0.1715, 0.772, 0.5488], ["H", "2i", 0.1669, 0.2789, 0.5712], ["H", "2i", 0.1955, 0.1673, 0.3899], ["H", "2i", 0.2244, 0.9506, 0.9645], ["H", "2i", 0.2351, 0.4427, 0.2694], ["H", "2i", 0.2526, 0.7334, 0.8442], ["H", "2i", 0.3061, 0.7931, 0.2369], ["H", "2i", 0.4084, 0.6649, 0.6697], ["H", "2i", 0.4261, 0.0426, 0.1103], ["H", "2i", 0.4867, 0.3242, 0.5939], ["O", "2i", 0.1262, 0.9783, 0.3357], ["O", "2i", 0.2616, 0.7202, 0.7032], ["O", "2i", 0.4315, 0.9583, 0.765], ["N", "2i", 0.203, 0.1621, 0.6368], ["N", "2i", 0.2239, 0.7131, 0.1011], ["N", "2i", 0.229, 0.407, 0.2004], ["N", "2i", 0.2412, 0.6998, 0.9285], ["N", "2i", 0.2746, 0.2491, 0.9181], ["N", "2i", 0.4976, 0.7945, 0.3427], ["Cl", "2i", 0.3026, 0.4635, 0.4258]], "relaxed_in": "r²SCAN+rVV10", "starting_structure": "a measured one from the Crystallography Open Database"}, "values": {"refractive_index_at_long_wavelengths": 1.72, "electronic_permittivity": 2.96, "refractive_index_at_589_nm": 1.76, "refractive_index_at_589_nm_by_polarisation": {"nearly perpendicular to the bc plane": 1.63, "at 48° from c": 1.74, "at 30° from b": 1.89}, "birefringence_at_long_wavelengths": 0.228, "birefringence_at_589_nm": 0.266, "abbe_number": 28, "onset_of_direct_absorption_at_1_per_μm_eV": 4.24, "onset_above_band_gap_eV": 0.06, "onset_of_direct_absorption_at_10_per_μm_eV": 4.24, "direct_absorption_at_589_nm_per_μm": 0, "efficiency_of_an_ideal_solar_cell_0.5_μm_thick_by_direct_absorption_percent": 0.0}, "ground_state": {"method": "r²SCAN+rVV10", "program": "dft", "energy_above_hull_meV_per_atom": 224, "magnetic_order": "none"}, "notes_on_the_results": {"notes": ["Every transition is moved up by 0.82 eV, which makes the least direct gap 4.24 eV, as in HSE06. The band gap in HSE06 is 4.18 eV, and without phonons nothing is absorbed between the two.", "The transition across r²SCAN+rVV10's least direct gap, at Γ, is allowed: its Kane energy 2|p|²/m is 1.10 eV, as a mean over polarisations.", "Some polarisation reaches 1 per μm at 4.24 eV, but from 5.31 to 5.68 eV none does, and only at 5.86 eV do they all. The first polarisation lies at 29° from c and the last nearly perpendicular to the bc plane, 89° apart. In between, the strongest absorption falls back to 0.11 per μm, at 5.50 eV.", "Up to 11 eV, the mean ε₂, smoothed by 0.1 eV, has peaks of 1.8 at 4.4 eV, 1.7 at 6.0 eV, 1.9 at 8.0 eV and 2.3 at 8.9 eV.", "A weaker band lies below the main absorption, and the onset at 1 per μm may be either's."]}, "run_times": {"this_property": ["HSE06 single point with band energies (66 atoms, 12 k-points, bands at 7 k-points): 22 s on 32 vCPUs (Intel Xeon).", "r²SCAN+rVV10 single point with independent-particle optics (66 atoms, 32 k-points, 16-point k-mesh for the optics, 260 bands, k·p interpolation between the k-points): 59 s on 16 vCPUs (Intel Xeon).", "r²SCAN+rVV10 single point with independent-particle optics (66 atoms, 32 k-points, 1 k-point for the optics, 91 empty bands): 27 s on 16 vCPUs (AMD EPYC).", "Together these used 35 vCPU-minutes."]}}